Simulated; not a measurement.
{"formula": "HgIn2Se4", "space_group": "I-4", "property": "relaxed structure and ground state", "method": {"name": "LAK", "program": "VASP 6.6.1", "in_general": "The crystal is relaxed with density functional theory in VASP, a plane-wave PAW code, using LAK, a meta-GGA functional, with spin. DFT starts from a learned potential's guess (PET-MAD or PET-OMat) where that lies near the starting structure, and from the starting structure too where the guess goes far. A few collinear magnetic orders are tried wherever a moment survives, and the relaxation keeps the starting symmetry unless such an order lowers it. All this is at 0 K, for perfectly ordered crystals, without zero-point energy, spin–orbit coupling, a Hubbard U or long-range dispersion forces. VASP gives the energies, forces and stresses, and our own optimiser moves the atoms and the cell, with the stress corrected for the finite cutoff."}, "values": {"volume_Å3_per_atom": 31.09, "density_g_per_cm3": 5.69, "formation_energy_eV_per_atom": -0.577, "band_gap_eV": 1.2, "least_direct_gap_eV": 1.2, "magnetic_order": "none"}, "structure": {"cell": {"a": 6.059, "c": 11.853}, "sites": [["Hg", "2a", 0, 0, 0], ["In", "2b", 0, 0, 0.5], ["In", "2c", 0, 0.5, 0.25], ["Se", "8g", 0.2276, 0.258, 0.6364]], "relaxed_in": "LAK", "starting_structure": "a measured one from the Crystallography Open Database", "before_relaxation": {"space_group": "I-4", "cell": {"a": 5.764, "c": 11.8}, "sites": [["Hg", "2a", 0, 0, 0], ["In", "2b", 0, 0, 0.5], ["In", "2c", 0, 0.5, 0.25], ["Se", "8g", 0.23, 0.27, 0.637]]}}, "measured": ["Measured at an unlisted temperature: a = 5.764 Å and c = 11.800 Å (Hahn et al., Zeitschrift für anorganische und allgemeine Chemie 279, 241, 1955; COD 1537377). The relaxed volume is 11.0% larger. In the measured cell, the relaxed fractional coordinates put every atom within 0.08 Å of its measured place."], "notes_on_the_results": {"notes": ["Relaxed HgIn₂Se₄: space group I-4, 7 atoms in the primitive cell, 31.09 Å³ per atom, 5.69 g/cm³", "Neighbours: Hg has 4 Se at 2.74 Å [HgSe₄ tetrahedron]. In1 has 4 Se at 2.64 Å [InSe₄ tetrahedron, angles 104 to 112°]. In2 has 4 Se at 2.64 Å [InSe₄ tetrahedron, angles 105 to 119°]. Se has 2 In at 2.64 Å and 1 Hg at 2.74 Å.", "Formation energy: −0.577 eV per atom, from fcc Hg (space group Fm-3m, not its usual form), tetragonal In (space group I4/mmm) and trigonal Se (space group P3_121).", "Magnetism: no moments survive from a start with parallel spins.", "Band gap (LAK): 1.20 eV, direct, at Γ."]}, "run_times": {"this_calculation": ["VASP, LAK single point, 2 runs (7 atoms): 1.9 min (3×3×3 k-mesh, spin-polarised, light settings) and 4.1 min (5×5×5 k-mesh) on 4 vCPUs (Intel Xeon).", "The learned potential PET-OMat, finite-difference Hessian to precondition DFT's relaxation (7 atoms): 11 s on 4 vCPUs (AMD EPYC).", "VASP, LAK relaxation (7 atoms, 3×3×3 k-mesh, 4 steps): 6.8 min on 4 vCPUs (Intel Xeon).", "VASP, LAK single point with band energies (7 atoms, 4×4×4 k-mesh, bands at 65 k-points): 11 min on 4 vCPUs (Intel Xeon).", "Together these used 95 vCPU-minutes."]}}